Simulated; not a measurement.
{"formula": "Ta4Ni5Sn5", "space_group": "I-4", "property": "orbital make-up of the electronic states", "method": {"name": "r²SCAN, with Löwdin's projections of the states", "program": "our DFT code", "known_error": "In our tests on 61 crystals, our DFT code and VASP agreed within 0.05 eV on a centre and 1 point on a share nine times in ten, but another choice of orbitals often changes a share by 10 to 60% of itself, and typically moves a centre by 0.1 eV, or by 0.3 for an early metal's d and 0.7 for a metal's p."}, "notes": ["Our DFT code projects the states on free atoms' orbitals, made orthogonal by Löwdin's method, and our own script averages over energy, so counts and shares are approximate.", "A shell's centre is the mean energy of the middle 80% of its filled states, over all its element's atoms, and its marks are the means around their 10% and 90% points. Its count includes its share of the bonds, so a formally empty shell has one too.", "Energies are from the valence-band top, and states are counted down to −12 eV, or −17 for Ta 5d, Sn 5s and Sn 5p. A shell may have gaps between its marks, so its centre is a mean and needn't be a level. Weight in a distant band can pull a mark far out, and the centre too.", "The shares of the highest filled and the lowest empty state are means over any states that are degenerate with them. Those within 0.3 eV can differ, since a flatter band nearby can outweigh that state.", "The rest of the states lies in shells that aren't named, such as most elements' outer s, or in no orbital, as between the atoms. Most metals' empty p shells aren't projected on, so their neighbours' counts and shares take in part of that weight.", "These states are calculated without spin–orbit coupling, which would split Sn 5p and Ta 5d.", "The remaining notes are on the crystal's structure and ground state.", "In an intermetallic compound, boride, carbide or silicide of a transition metal, the gap in r²SCAN can be too wide as well as too narrow."], "values": {"filled_shells": {"Ta 5d": {"electrons_per_atom": 4.0, "centre_eV": -2.23, "lower_mark_eV": -5.3, "upper_mark_eV": -0.4}, "Ni 3d": {"electrons_per_atom": 8.8, "centre_eV": -2.36, "lower_mark_eV": -3.5, "upper_mark_eV": -1.2}, "Sn 5s": {"electrons_per_atom": 1.4, "centre_eV": -7.66, "lower_mark_eV": -9.2, "upper_mark_eV": -3.5}, "Sn 5p": {"electrons_per_atom": 3.0, "centre_eV": -2.73, "lower_mark_eV": -5.3, "upper_mark_eV": -0.5}}, "shares_within_0.3_eV_of_the_valence_band_top_percent": {"Ta 5d": 49, "Sn 5p": 25, "Ni 3d": 17, "Sn 5s": 2, "the rest": 7}, "shares_within_0.3_eV_of_the_conduction_band_bottom_percent": {"Ta 5d": 44, "Ni 3d": 37, "Sn 5p": 16, "Sn 5s": 1, "the rest": 3}, "shares_of_the_highest_filled_state_percent": {"Ta 5d": 55, "Sn 5p": 24, "Ni 3d": 12, "Sn 5s": 2, "the rest": 8}, "shares_of_the_lowest_empty_state_percent": {"Ni 3d": 44, "Ta 5d": 36, "Sn 5p": 17, "Sn 5s": 1, "the rest": 2}}, "structure": {"cell": {"a": 9.344, "c": 5.94}, "sites": [["Ta", "8g", 0.0981, 0.1995, 0.2542], ["Ni", "2a", 0, 0, 0], ["Ni", "8g", 0.1078, 0.7136, 0.4771], ["Sn", "2c", 0, 0.5, 0.25], ["Sn", "8g", 0.0898, 0.2192, 0.7566]], "relaxed_in": "r²SCAN", "starting_structure": "a calculated one from the Open Quantum Materials Database"}, "ground_state": {"method": "r²SCAN", "program": "our DFT code", "energy_above_hull_meV_per_atom": 0, "magnetic_order": "none"}, "run_times": {"this_property": ["Our DFT code, r²SCAN single point with density of states (14 atoms, 6×6×6 k-mesh, 11×11×11 k-mesh for the density of states): 88 s on 16 vCPUs (AMD EPYC)."]}}